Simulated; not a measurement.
{"formula": "CaAg2In2", "space_group": "C2/m", "property": "Bader charges", "method": {"name": "r²SCAN, with Bader's analysis of the density", "program": "our DFT code", "known_error": "In our tests on over 100 crystals, our DFT code's and VASP's mean charges of an element differed by 0.01 e in the median, and by about 0.3 e at most, in perchlorates, where our DFT code's match a calculation with all the electrons."}, "notes": ["A Bader charge is not an oxidation state: in a salt it's usually smaller, and in an alloy it also counts how the atoms share the space.", "Our own script averages the atoms' charges, and gives any maximum of the density on a bond between two like atoms of a non-metal or metalloid to those atoms.", "Electrons between the atoms, as in an electride, count as an atom's unless the density has a maximum there."], "structure": {"cell": {"a": 10.57, "b": 4.668, "c": 5.365, "beta": 113.07}, "sites": [["Ca", "2a", 0, 0, 0], ["Ag", "4i", 0.2703, 0, 0.8713], ["In", "4i", 0.3522, 0, 0.4406]], "relaxed_in": "r²SCAN", "starting_structure": "a calculated one from the Alexandria database"}, "values": {"mean_charges_e": {"Ca": 1.43, "Ag": -0.66, "In": -0.06}, "mean_basin_volumes_Å3": {"Ca": 15.9, "Ag": 25.0, "In": 28.0}}, "ground_state": {"method": "r²SCAN", "program": "our DFT code", "energy_above_hull_meV_per_atom": 71, "magnetic_order": "none"}, "run_times": {"this_property": ["Our DFT code, r²SCAN single point with Bader charges (5 atoms, 768 k-points): 25 s on 4 vCPUs (AMD EPYC)."]}}